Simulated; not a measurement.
{"formula": "Ni12CuGe3", "space_group": "P4/mmm", "property": "magnetic ground state among collinear orders", "method": {"name": "r²SCAN", "program": "dft", "known_error": "On metals of V to Ni other than oxides and halides in our tests, it told rightly whether a magnet has a net moment or is an antiferromagnet in 82 of 96, made strong magnets' net moments 14% too large on average, and gave moments to 13 of 22 that have no magnetic order. Its competing phases and elements may have used any of our builds. Put on one zero, their energies agreed within 0.13 meV per atom in nine of ten, but about one magnetic run in fifty ended in another state."}, "notes": ["The moments are spins alone, and a site's is that within a sphere whose radius is about 0.4 of its atom's shortest bond.", "A label such as Ni1 counts that element's sites, in the structure's order.", "Moments that are too large can reverse the polarisation's sign, as they do in iron.", "In our tests r²SCAN made most magnetic metals' net moments too large, a few by over half. A weak moment can be several times too large, and even a large one may not be real."], "caution": "Some of these results are doubtful; see the notes after them.", "values": {"magnetic_order": "ferromagnetic", "kind_of_order_is_decided_in_this_method": false, "net_moment_μB_per_formula_unit": 3.28, "magnetisation_T": 0.22, "site_moments_μB": {"Ni1": 0.67, "Ni2": 0.12, "Ni3": 0.26, "Ni4": 0.43, "Ni5": 0.16, "Cu": 0.04}, "spin_polarisation_at_fermi_level_percent": -68, "list_of_orders": [{"order": "parallel spins", "energy_meV_per_magnetic_atom": 0}, {"order": "spins opposed in none of the Ni4–Ni4 pairs at 3.48 Å, none of the Ni1–Ni1 pairs at 3.53 Å and 1/5 of the Ni5–Ni5 pairs at 3.53 Å", "energy_meV_per_magnetic_atom": 2.9}, {"order": "spins opposed in all of the Ni4–Ni4 pairs at 3.48 Å and 1/5 of the Ni5–Ni5 pairs at 3.53 Å (0.3 μB on only 10/11 of the Ni)", "energy_meV_per_magnetic_atom": 26}]}, "structure": {"cell": {"a": 3.53, "c": 14.079}, "sites": [["Ni", "1a", 0, 0, 0], ["Ni", "1b", 0, 0, 0.5], ["Ni", "2g", 0, 0, 0.2504], ["Ni", "4i", 0, 0.5, 0.1235], ["Ni", "4i", 0, 0.5, 0.3742], ["Cu", "1c", 0.5, 0.5, 0], ["Ge", "1d", 0.5, 0.5, 0.5], ["Ge", "2h", 0.5, 0.5, 0.2461]], "relaxed_in": "r²SCAN", "starting_structure": "a calculated one from the Alexandria database"}, "ground_state": {"method": "r²SCAN", "program": "dft", "energy_above_hull_meV_per_atom": 27}, "notes_on_the_results": {"notes": ["By their coarse meshes of k-points, the list's energies can be several meV off.", "The polarisation is averaged over about 0.1 eV, and is negative since it favours the minority spin.", "The magnetic order is undecided, since the lowest states are too close to rank with confidence. One of them has opposed spins and no net moment, and the values are for another.", "This is the lowest state found from 40 collinear starts. The list's distances and energies, per magnetic atom, are from rougher runs with fewer k-points, on the structure relaxed from parallel spins. With the full k-points, and relaxed only where that promised a gain, the best other state lies 2.2 meV per magnetic atom higher. The list leaves out further states, from +43 up. The atoms that count as magnetic here are 5/12 of the Ni."]}}